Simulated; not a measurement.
{"formula": "NdRuSi", "space_group": "P4/nmm", "property": "orbital make-up of the electronic states", "method": {"name": "r²SCAN, with Löwdin's projections of the states", "program": "our DFT code", "known_error": "In our tests on 61 crystals, our DFT code and VASP agreed within 0.05 eV on a centre and 1 point on a share nine times in ten, but another choice of orbitals often changes a share by 10 to 60% of itself, and typically moves a centre by 0.1 eV, or by 0.3 for an early metal's d and 0.7 for a metal's p."}, "notes": ["Our DFT code projects the states on free atoms' orbitals, made orthogonal by Löwdin's method, and our own script averages over energy, so counts and shares are approximate.", "A shell's centre is the mean energy of the middle 80% of its filled states, over all its element's atoms, and its marks are the means around their 10% and 90% points. Its count includes its share of the bonds, so a formally empty shell has one too.", "Energies are from the Fermi level, and states are counted down to −12 eV, or −17 for Nd 5d and Si 3p. A shell may have gaps between its marks, so its centre is a mean and needn't be a level. Weight in a distant band can pull a mark far out, and the centre too.", "Densities of states are of both spins, and are converged to about 5%, except beside narrow peaks and in dips. Those at the Fermi level are averaged over about 0.1 eV, so beside a steep edge they take in its tail.", "The rest of the states lies in shells that aren't named, such as most elements' outer s, or in no orbital, as between the atoms. Most metals' empty p shells aren't projected on, so their neighbours' counts and shares take in part of that weight.", "The d shell of Nd is wide enough to take in part of the neighbours' states, so its weight in the filled states and at the Fermi level can be too high.", "The remaining notes are on the crystal's structure and ground state.", "Nd is calculated as trivalent, with its 4f electrons held in the core, so their moment and levels are left out. Its PAW file is pslibrary's, regenerated with an added f projector that was set by agreement with VASP."], "values": {"filled_shells": {"Nd 5d": {"electrons_per_atom": 2.2, "centre_eV": -1.96, "lower_mark_eV": -6.0, "upper_mark_eV": -0.2}, "Ru 4d": {"electrons_per_atom": 7.5, "centre_eV": -2.5, "lower_mark_eV": -4.9, "upper_mark_eV": -0.8}, "Si 3p": {"electrons_per_atom": 2.8, "centre_eV": -3.09, "lower_mark_eV": -4.7, "upper_mark_eV": -0.9}}, "states_at_the_fermi_level_per_eV_per_atom": 0.69, "mean_states_per_eV_per_atom_in_ranges_from_the_fermi_level": {"−1.5 to 0 eV": 0.88, "−0.3 to 0 eV": 0.79, "0 to 0.3 eV": 0.56, "0 to 1.5 eV": 0.59}, "shares_at_the_fermi_level_percent": {"Nd 5d": 50, "Ru 4d": 25, "Si 3p": 14, "the rest": 10}, "states_at_the_fermi_level_per_eV_per_atom_of_its_element": {"Nd 5d": 1.04, "Ru 4d": 0.53, "Si 3p": 0.29}}, "structure": {"origin_choice": 2, "cell": {"a": 4.218, "c": 6.95}, "sites": [["Nd", "2c", 0.25, 0.25, 0.3185], ["Ru", "2a", 0.75, 0.25, 0], ["Si", "2c", 0.25, 0.25, 0.8291]], "relaxed_in": "r²SCAN", "starting_structure": "a measured one from the Crystallography Open Database"}, "ground_state": {"method": "r²SCAN", "program": "our DFT code", "energy_above_hull_meV_per_atom": 0, "magnetic_order_without_4f_moments": "none"}, "notes_on_the_results": {"notes": ["Within 1.5 eV of the Fermi level the density of states, per eV and atom and averaged over about 0.1 eV, is highest (1.52) at −1.20 eV. It stays above half of that from −1.88 to −0.93 eV. Within 1.5 eV of the Fermi level it is lowest (0.44) at +0.70 eV."]}, "run_times": {"this_property": ["Our DFT code, r²SCAN single point with density of states (6 atoms, 405 k-points, 2,560-point k-mesh for the density of states): 24 s on 4 vCPUs (AMD EPYC)."]}}